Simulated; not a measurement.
{"formula": "MnIn(BF4)F2", "space_group": "C2", "property": "surface energy and band edges", "of": {"face": "(1 3 0)", "terminations": ["F, with 2 F at 0.59 Å beneath it as cut", "F, with F at 0.28 Å and Mn at 0.95 Å beneath it as cut"]}, "method": {"name": "r²SCAN+U (U = 1.7 eV on Mn) on a slab", "program": "dft"}, "notes": ["The cut breaks 5.1 Mn–F (2.24 to 2.37 Å) and 1.7 In–F (2.27 Å) bonds per nm², for the two new faces together.", "The slab's two sides differ, so its energy and stress are their means, and any pair of numbers is in the order of the terminations.", "With a U, the d or f electrons at a face may have several states, and no other was sought.", "The slab is bare and stoichiometric. A learned potential (PET-OMat) chose its cut.", "The remaining notes are on the crystal's structure and ground state.", "In our tests on five chlorides and bromides, the gap in r²SCAN with a U was up to 1.5 eV too narrow. We have tested no fluoride, whose gap may be several eV too narrow.", "r²SCAN+U can choose the wrong magnetic order, or give one to a crystal that really has none."], "caution": "Some of these results are doubtful; see the notes after them.", "values": {"mean_surface_energy_J_per_m2": null, "ionisation_energy_eV": null, "electron_affinity_eV": null}, "structure": {"cell": {"a": 5.193, "b": 9.758, "c": 6.492, "beta": 103.93}, "sites": [["Mn", "2a", 0, 0, 0], ["In", "2b", 0, 0.6518, 0.5], ["B", "2a", 0, 0.3004, 0], ["F", "4c", 0.1141, 0.214, 0.8731], ["F", "4c", 0.1992, 0.3829, 0.1244], ["F", "4c", 0.2428, 0.4958, 0.7261]], "relaxed_in": "r²SCAN+U (U = 1.7 eV on Mn)", "starting_structure": "a calculated one from the Alexandria database", "slab": {"atoms": 54, "thickness_A": 16.4, "surface_cell": {"a": 6.49, "b": 9.19, "gamma": 101.8}}}, "ground_state": {"method": "r²SCAN+U", "program": "dft", "energy_above_hull_meV_per_atom": 120, "magnetic_order": "ferromagnetic", "kind_of_order_is_decided_in_this_method": false}, "notes_on_the_results": {"notes": ["As cut, the slab has an electric field inside, from a polar cut or from charge that passes between its sides, and it wasn't relaxed. Another termination of this face needn't have one. Such a field tilts a slab's levels, and makes its energy depend on its thickness. So its figures are unreliable, and none is given as a value.", "The remaining notes are on the crystal's structure and ground state.", "The magnetic order is undecided, since the lowest states are too close to rank with confidence.", "The gap depends on the order: in r²SCAN+U and on the same k-points, another state, with opposed spins and no net moment, has a gap that is 0.08 eV wider."], "on_the_method": {"known_error": "None applies, since it gives no value."}}, "run_times": {"this_property": ["The learned potential PET-OMat, first guess at the structure, which DFT may not use (9 atoms): 9 s on 4 vCPUs (AMD EPYC).", "The learned potential PET-OMat, screening and relaxations of candidate slabs, 5 runs (at most 96 atoms): from 1.7 min (1 face) to 6.8 min (13 faces) on 16 vCPUs (AMD EPYC), summing to 14 min.", "r²SCAN+U single point, 18 runs (spin-polarised): from 12 s (18 atoms, 48 k-points) to 63 min (108 atoms, 30 k-points, cell with vacuum) on 16 vCPUs, summing to 2.6 h.", "r²SCAN+U single point, 3 runs (9 atoms, spin-polarised): from 28 s (108 k-points) to 31 s (72 k-points) on 4 vCPUs (Intel Xeon), summing to 89 s.", "r²SCAN+U relaxation in a fixed cell, 2 runs (8 k-points, spin-polarised, cell with vacuum): 74 s (36 atoms, 7 steps) and 5.0 min (54 atoms, 12 steps) on 16 vCPUs (Intel Xeon).", "r²SCAN+U single point with band energies (54 atoms, 12 k-points, bands at 18 k-points, spin-polarised, cell with vacuum): 2.2 min on 16 vCPUs (Intel Xeon).", "r²SCAN+U single point with band energies, 2 runs (9 atoms, bands at 1 k-point, spin-polarised): 18 s (36 k-points) and 19 s (48 k-points) on 4 vCPUs (Intel Xeon).", "HSE06 single point with band energies (9 atoms, 36 k-points, bands at 2 k-points, spin-polarised): 39 s on 16 vCPUs (Intel Xeon).", "Together these used 48 vCPU-hours.", "These runs were for 6 cuts of its faces together."]}}